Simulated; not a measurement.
{"formula": "CaIn3", "space_group": "I4/mmm", "property": "electric field gradients and quadrupole couplings", "method": {"name": "r²SCAN", "program": "dft", "known_error": "In our tests on 74 crystals, 83 quadrupole couplings of various elements lay typically 10% from the measured ones, and within 25% four times in five, though small ones can be far off."}, "notes": ["The gradients are for atoms at rest. Vzz is the tensor's principal value of largest size. A coupling is the size of eQVzz/h, for the isotope's tabulated quadrupole moment Q (Stone, IAEA, INDC(NDS)-0833, 2021). A site's number counts its element's sites in the structure's order.", "Spin–orbit coupling is left out, which can move the gradients at and beside In. In our tests it moved some heavy elements' by next to nothing, and Bi's in Bi₂Se₃ by over half."], "caution": "Some of these results are doubtful; see the notes after them.", "structure": {"cell": {"a": 4.624, "c": 9.817}, "sites": [["Ca", "2a", 0, 0, 0], ["In", "2b", 0, 0, 0.5], ["In", "4d", 0, 0.5, 0.25]], "relaxed_in": "r²SCAN", "starting_structure": "a calculated one from the Alexandria database"}, "values": {"sites": {"Ca": {"Vzz_1e21_V_per_m2": 0.3, "asymmetry": 0.0, "isotope": "43Ca", "quadrupole_coupling_size_MHz": 0.295, "highest_NQR_line_MHz": 0.063}, "In1": {"Vzz_1e21_V_per_m2": 10.0, "asymmetry": 0.0, "Vzz_axis": "along c", "isotope": "115In", "quadrupole_coupling_size_MHz": 187, "highest_NQR_line_MHz": 31.2}, "In2": {"Vzz_1e21_V_per_m2": -2.13, "asymmetry": 0.0, "Vzz_axis": "along c", "isotope": "115In", "quadrupole_coupling_size_MHz": 39.7, "highest_NQR_line_MHz": 6.62}}}, "ground_state": {"method": "r²SCAN", "program": "dft", "energy_above_hull_meV_per_atom": 82, "magnetic_order": "none"}, "notes_on_the_results": {"notes": ["By Löwdin's projections, In1's p orbital along the axis of Vzz holds 0.51 electrons, and the two across it 0.71 each on average; In2's p orbital along the axis of Vzz holds 0.72 electrons, and the two across it 0.64 each on average. These counts move charge from anions to cations, so they compare only between sites with like neighbours, and to about 0.03 electron. In our tests an imbalance of under 0.2 electron followed the gradient poorly.", "At Ca, a coarser mesh of k-points may change the gradient by up to a quarter, or by 0.04 × 10²¹ V/m² where it is small.", "The remaining notes are on the crystal's structure and ground state.", "Another structure of this formula, one built by analogy with a form of EuIn₃, in space group Pm-3m, lies 52 meV per atom below the crystal."]}, "run_times": {"this_property": ["r²SCAN single point with electric field gradients (4 atoms, 9,216 k-points): 14 s on 16 vCPUs (Intel Xeon).", "r²SCAN single point with electric field gradients (4 atoms, 3,888 k-points): 13 s on 4 vCPUs (AMD EPYC).", "r²SCAN single point (4 atoms, 2,025 k-points): 28 s on 4 vCPUs (Intel Xeon).", "Together these used 6.5 vCPU-minutes."]}}